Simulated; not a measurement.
{"formula": "Cu5Au2Si", "space_group": "I4/mmm", "property": "optical response and colour of a metal", "method": {"name": "r²SCAN", "program": "dft", "known_error": "In our tests on 21 metals, its reflectance near 633 nm missed the measured one by 4 percentage points in the median, but by 19 to 28 in copper, TiN and AuAl₂, and in an earlier test by 38 in VN."}, "notes": ["The spectrum is that of independent particles, without local fields or spin–orbit coupling. The free electrons' damping isn't calculated, but taken as 0.1 eV. The transitions between bands are smeared by 0.1 eV, and their lifetimes, which would smooth peaks and dips, are left out.", "A reflectance is a flat surface's at normal incidence, and the colour is that of its mirror reflection in daylight. They and ε are means over polarisations. The film is free-standing and has that mean ε, and the sunlight is AM1.5G. The sphere is far smaller than the wavelength, and a value for a range is a mean over photon energy.", "r²SCAN puts the filled d bands of Cu and Au too high, so any transitions from them begin too low, in a true metal by some tenths of an eV.", "The lowest plasmon is taken as the first energy at which ε₁ rises through zero with an ε₂ under 2, or under 5 if that zero is sharp. The strongest peak of energy loss can lie far higher. Over 8 eV ε₁ often grazes zero, so the plasmon can be many eV wide, and another zero could have counted. Its energy hasn't been tested against measurement."], "values": {"unscreened_plasma_energy_of_free_electrons_eV": 7.22, "least_unscreened_plasma_energy_over_polarisations_eV": 6.99, "polarisation_of_plasmon_and_onset": "none, as they are those of the mean ε", "lowest_plasmon_eV": 12.89, "interband_onset_eV": null, "reflectance_percent": {"450 nm": 53, "550 nm": 59, "633 nm": 70, "650 nm": 71}, "permittivity_at_633_nm": {"ε1": -12, "ε2": 12}, "interband_ε2": {"0.5 eV": 84, "0.75 eV": 35, "1 eV": 23, "1.25 eV": 14, "1.5 eV": 15, "2 eV": 11, "3 eV": 9.2, "5 eV": 5.8}, "plasmonic_quality_−ε1/ε2_at_633_nm": 1.0, "colour_CIELAB": {"L*": 82, "a*": 5, "b*": 7, "C*": 9}, "sunlight_absorbed_by_an_opaque_piece_percent": 28, "daylight_through_a_10_nm_film_percent": 35, "width_of_hyperbolic_range_eV": 0.0, "absorption_of_a_small_sphere_in_water_um2_per_um3": {"400 to 700 nm": 23, "700 to 1350 nm": 3.6}, "mean_interband_ε2_from_800_to_2500_nm": 29}, "structure": {"cell": {"a": 4.092, "c": 12.528}, "sites": [["Cu", "2a", 0, 0, 0], ["Cu", "8g", 0, 0.5, 0.1084], ["Au", "4e", 0, 0, 0.2481], ["Si", "2b", 0, 0, 0.5]], "relaxed_in": "r²SCAN", "starting_structure": "a calculated one from the Alexandria database"}, "ground_state": {"method": "r²SCAN", "program": "dft", "energy_above_hull_meV_per_atom": 36, "magnetic_order": "none"}, "notes_on_the_results": {"notes": ["The free electrons' plasma energy is 7.22 eV (7.3 across c and 7.0 along c). With the transitions between bands, the lowest plasmon lies at 12.89 eV, where the mean ε₁ rises through zero and ε₂, with the free electrons' part, is 1.7.", "The mean ε₂ of the transitions between bands is already over 1 at 0.3 eV, the lowest energy that is looked at, so no onset is given. A clear window, in which it stays under 1 just above the plasmon, is looked for only where the plasmon lies under 5 eV.", "At 633 nm, depending on the polarisation, it reflects 68% across c and 72% along c, a contrast of 4 points.", "The absorption of a small sphere of it in water has no strong, clear peak between 0.5 and 5 eV, but rises to 77 μm² per μm³ by 5 eV. The sphere's plasmon needs ε₁ near −3.5 and a small ε₂.", "From 6.80 eV to 7.20 eV, ε₁ is negative for one polarisation and positive for another, and that is the widest of several such stretches. But to count as hyperbolic it has to be larger in size than ε₂ in both, and no such range is 0.05 eV wide. Within that stretch it comes nearest at 7.04 eV, where ε is 0.18 + 5.0i across c and −0.82 + 5.1i along c."]}, "run_times": {"this_property": ["r²SCAN single point with independent-particle optics (8 atoms, 576 k-points, 105 bands, k·p interpolation between the k-points): 95 s on 4 vCPUs (AMD EPYC)."]}}